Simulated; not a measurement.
{"formula": "MnRh3In2", "space_group": "P-3m1", "property": "relaxed structure and formation energy", "method": {"name": "r²SCAN", "program": "dft", "known_error": "On magnetic metals in our tests, it missed measured formation enthalpies by 0.08 eV per atom and volumes by 2% on average. Its competing phases and elements may have used any of our builds. Put on one zero, their energies agreed within 0.13 meV per atom in nine of ten, but about one magnetic run in fifty ended in another state."}, "notes": ["A learned potential took the relaxation's first steps, and DFT finished it. No distortion of lower symmetry was looked for, except any that an order of spins or orbitals brings, so the crystal may be unstable against one.", "The hull is built from a list of measured and predicted phases of these elements, in the same method. Most of those were relaxed by a learned potential and then loosely by DFT, which in a few left the potential's cell as it was.", "In our tests the cohesive energies of 22 transition metals missed by 0.4 eV per atom on average, and a compound carries its elements' errors in proportion.", "The states at the Fermi level are averaged over about 0.1 eV.", "A label such as Rh1 counts that element's sites, in the structure's order.", "The formation energy is relative to antiferromagnetic δ-Mn (lower in r²SCAN than its usual form), fcc Rh and tetragonal In.", "Our list of phases has no other structure of this formula, so none was compared.", "r²SCAN can give a metal moments that are too large, or that the real one lacks, and can choose the wrong order."], "values": {"formation_energy_eV_per_atom": -0.54, "energy_above_hull_meV_per_atom": 0, "cohesive_energy_eV_per_atom": 4.6, "band_gap_eV": 0.0, "states_at_fermi_level_per_eV_per_atom": 0.22, "unenhanced_sommerfeld_coefficient_mJ_per_K2_per_mol_of_atoms": 0.51, "density_g_per_cm3": 10.47, "volume_Å3_per_atom": 15.68, "magnetic_order": "ferromagnetic", "kind_of_order_is_decided_in_this_method": true, "net_moment_μB_per_formula_unit": 4.75, "dimensions_of_bonding": 3, "is_polar": false, "nearest_neighbours_Å": {"Rh–In": 2.69, "Mn–Rh": 2.73}, "neighbours": {"Mn": "8 Rh (6 at 2.73 and 2 at 2.74 Å) and 6 In at 3.12 Å", "Rh1": "2 Mn at 2.74 Å, 6 In at 2.75 Å and 6 Rh at 3.15 Å", "Rh2": "5 In (1 at 2.69, 3 at 2.71 and 1 at 2.79 Å), 3 Mn at 2.73 Å and 6 Rh (3 at 3.15 and 3 at 3.16 Å)", "In": "8 Rh at 2.69 to 2.79 Å, 3 Mn at 3.12 Å and 3 In at 3.22 Å"}, "lowest_mixture_of_other_formulas": [{"formula": "MnRh4In3", "space_group": "P4/mmm", "share_of_atoms": 0.667, "formation_energy_eV_per_atom": -0.536, "structure_is_from": "Alexandria"}, {"formula": "Rh2MnIn", "space_group": "Fm-3m", "share_of_atoms": 0.333, "formation_energy_eV_per_atom": -0.525, "structure_is_from": "the Materials Project"}], "energy_above_that_mixture_meV_per_atom": -7}, "structure": {"cell": {"a": 4.456, "c": 5.471}, "sites": [["Mn", "1a", 0, 0, 0], ["Rh", "1b", 0, 0, 0.5], ["Rh", "2d", "1/3", "2/3", 0.1684], ["In", "2d", "1/3", "2/3", 0.6776]], "relaxed_in": "r²SCAN", "before_relaxation": {"source": "a guess, made by putting other elements into another crystal's structure, and relaxing or resizing it with learned potentials", "space_group": "P-3m1", "cell": {"a": 4.468, "c": 5.473}, "sites": [["Mn", "1a", 0, 0, 0], ["Rh", "1b", 0, 0, 0.5], ["Rh", "2d", "1/3", "2/3", 0.169], ["In", "2d", "1/3", "2/3", 0.6776]]}}, "notes_on_the_results": {"notes": ["The relaxed crystal is itself among the listed phases, one built by analogy with a form of TbRh₃In₂.", "Its electrons could fill whole bands, but these overlap the next by at least 1.90 eV."]}, "run_times": {"relaxation_and_ground_state": ["The learned potential PET-OMat, first guess at the structure, which DFT may not use (6 atoms): 9 s on 4 vCPUs (AMD EPYC).", "r²SCAN single point, 9 runs (spin-polarised): from 7 s (6 atoms, 5×5×5 k-mesh) to 30 s (6 atoms, 1,152 k-points) on 4 vCPUs (AMD EPYC), summing to 2.3 min.", "r²SCAN single point, 4 runs (spin-polarised): from 11 s (12 atoms, 350 k-points, light settings) to 18 s (24 atoms, 150 k-points, light settings) on 16 vCPUs (AMD EPYC), summing to 60 s.", "r²SCAN relaxation (6 atoms, 525 k-points, spin-polarised, 5 steps): 10 s on 16 vCPUs (AMD EPYC).", "r²SCAN single point with band energies (6 atoms, 1,152 k-points, bands at 231 k-points, spin-polarised): 15 s on 16 vCPUs (AMD EPYC).", "Together these used 32 vCPU-minutes."]}}